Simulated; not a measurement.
{"formula": "Cu2Nb8O21", "space_group": "C2/m", "property": "quasiparticle band gap", "method": {"name": "G₀W₀ from r²SCAN with the DFT code's correction for the incomplete basis, without phonons or spin–orbit coupling, but for the values that name the coupling", "program": "The DFT code, with the basis correction from", "known_error": "In our tests on 40 compounds of Cu, G₀W₀ from r²SCAN with the basis correction and the self-energy's diagonal alone missed 26 measured band gaps by 0.3 eV on average (by 14% in the median) and by 0.8 at worst, and was too wide in 6 and too narrow in 20. It lay from 0.19 eV below to 0.78 eV above the 14 measured optical gaps, which excitons can lower, and differed from them by 7% in the median. Spin–orbit coupling was included in those tests."}, "notes": ["For the gap with spin–orbit coupling, each band edge is moved as the coupling moves it in r²SCAN.", "Coordinates of k are in the reciprocal axes of the conventional cell.", "The remaining notes are on the crystal's structure and ground state.", "r²SCAN binds monovalent Cu in oxides too weakly against divalent Cu and the metal, by about 0.1 eV for each Cu atom in our test against measurement. So it makes Cu₂O unstable against CuO and Cu, though the real one is stable."], "values": {"band_gap_eV": 1.61, "gap_type": "indirect, but nearly direct", "valence_top_at": "zone-boundary point k = (1, 0, 0)", "conduction_bottom_at": "near k = (0.96, 0.27, −0.49)", "least_direct_gap_eV": 1.63, "least_direct_gap_at": "near k = (0.96, 0.27, −0.49)", "numerical_error_eV": 0.25, "quasiparticle_weight_at_valence_top": 0.58, "quasiparticle_weight_at_conduction_bottom": 0.75, "gap_between_the_same_states_in_r²SCAN_eV": 1.04, "gap_between_the_same_states_with_bare_exchange_eV": 14.2, "band_gap_with_spin_orbit_eV": 1.59, "least_direct_gap_with_spin_orbit_eV": 1.62}, "measured": ["Measured: band gap 1.65 eV (powder, UV-vis diffuse reflectance)."], "structure": {"cell": {"a": 10.575, "b": 6.433, "c": 10.192, "beta": 100.25}, "sites": [["Cu", "4g", 0, 0.2497, 0], ["Nb", "4i", 0.0015, 0, 0.6857], ["Nb", "4i", 0.2445, 0, 0.9353], ["Nb", "4i", 0.3008, 0, 0.2725], ["Nb", "4i", 0.3797, 0, 0.666], ["O", "2c", 0, 0, 0.5], ["O", "4i", 0.0508, 0, 0.8899], ["O", "4i", 0.2028, 0, 0.7248], ["O", "4i", 0.3368, 0, 0.4898], ["O", "4i", 0.4119, 0, 0.8909], ["O", "8j", 0.046, 0.3144, 0.688], ["O", "8j", 0.1579, 0.1838, 0.3129], ["O", "8j", 0.2297, 0.3197, 0.8927]], "relaxed_in": "r²SCAN", "starting_structure": "a measured one from the Crystallography Open Database"}, "ground_state": {"method": "r²SCAN", "program": "dft", "energy_above_hull_meV_per_atom": 12, "band_gap_eV": 1.04, "magnetic_order": "none"}, "notes_on_the_results": {"notes": ["Other k-points, in another valley or along a flat band, lie so near an edge in energy that whether the gap is direct is too close to tell. Taken at face value, the valence band is 0.01 eV lower at the zone-boundary point k = (1, 0, −0.5) than at the zone-boundary point k = (1, 0, 0), and the conduction band is 0.03 eV higher at the zone-boundary point k = (0.5, 0.5, −0.5) than at a point near k = (0.96, 0.27, −0.49).", "On 24 k-points, with the screening and the empty bands cut off at 100 eV, G₀W₀'s gap is an unconverged 1.56 eV between the final edge states. Extrapolating the mesh, from 9 and 24 points, changes that by −0.01 eV. The DFT code's own correction for the incomplete basis, taken from two further runs on that finer mesh, one without it and one with it and with the program's own choice of bands and screening cutoff, changes it by +0.06 eV. An edge lies between the mesh's points, where the correction is interpolated. The numerical error is about ±0.25 eV, mostly from the basis. The basis's share of that error isn't measured for this crystal, but is taken as 40% of the correction, and at least 0.25 eV.", "With a quasiparticle's weight this low, the one-step correction is unreliable.", "The compact d levels of Cu converge very slowly with the basis in GW, so where they form a band edge, the gap rests on the DFT code's correction for that basis, and may be off by a few tenths of an eV.", "Spin–orbit coupling changes r²SCAN's gap by under 0.02 eV.", "As is usual, this G₀W₀ takes only the self-energy's diagonal, and linearises the quasiparticle equation. The weights Z are from the runs without the basis correction.", "The DFT code gives the quasiparticle levels and their correction for the basis, and our own scripts extrapolate them in k-points and interpolate them onto a denser mesh of k-points."]}, "run_times": {"this_property": ["G₀W₀@r²SCAN quasiparticle energies with their ground state, 2 runs (31 atoms, 909 bands, 100 eV screening cutoff): 15 s (9 k-points) and 52 s (24 k-points) on 16 vCPUs (AMD EPYC).", "r²SCAN single point with band energies, 2 runs (31 atoms, 30 k-points): 14 s (bands at 2 k-points) and 17 s (bands at 8 k-points) on 4 vCPUs (AMD EPYC).", "G₀W₀@r²SCAN quasiparticle energies without the basis correction, with their ground state (31 atoms, 24 k-points, 909 bands, 100 eV screening cutoff): 4.2 min on 4 vCPUs (Intel Xeon).", "G₀W₀@r²SCAN quasiparticle energies with the basis correction, with their ground state (31 atoms, 24 k-points, 611 bands, 100 eV screening cutoff): 5.0 min on 4 vCPUs (Intel Xeon).", "r²SCAN+SOC single point with band energies (31 atoms, 30 k-points, with a search for the band edges over many further k-points): 42 s on 16 vCPUs (AMD EPYC).", "Together these used 68 vCPU-minutes."]}}